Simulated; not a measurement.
{"formula": "BaCoIrO6", "space_group": "P312", "property": "magnetic ground state among collinear orders", "method": {"name": "r²SCAN+U (U = 2.3 eV on Co)", "program": "dft", "known_error": "On oxides and halides with a U in our tests, it told rightly whether a magnet has a net moment or is an antiferromagnet in 158 of 184, missed measured ordered moments by 0.3 μB on average, and gave an order to 10 of 11 that really have none. Its competing phases and elements may have used one too. Put on one zero, their energies agreed within 0.13 meV per atom in nine of ten, but about one magnetic run in fifty ended in another state."}, "notes": ["The moments are spins alone, and a site's is that within a sphere whose radius is about 0.4 of its atom's shortest bond.", "The ground state leaves out spin–orbit coupling, which may narrow its gap."], "caution": "Some of these results are doubtful; see the notes after them.", "values": {"magnetic_order": "antiferromagnetic", "kind_of_order_is_decided_in_this_method": true, "net_moment_μB_per_formula_unit": 0.0, "site_moments_μB": {"O": [0.09, -0.09, 0.04, -0.04]}, "list_of_orders": [{"order": "spins opposed in 2/3 of the Ir–Ir pairs at 5.07 Å and all at 5.73 Å (0.7 μB on Ir)", "energy_meV_per_magnetic_atom": -73}, {"order": "spins opposed in none of the Ir–Ir pairs at 5.07 Å and all at 5.73 Å (0.7 μB on Ir)", "energy_meV_per_magnetic_atom": -73}, {"order": "spins opposed in 2/3 of the Ir–Ir pairs at 5.07 Å and none at 5.73 Å (0.7 μB on Ir)", "energy_meV_per_magnetic_atom": -71}, {"order": "parallel spins (1.1 μB on Co and 1.0 μB on Ir)", "energy_meV_per_magnetic_atom": 0}]}, "structure": {"cell": {"a": 5.079, "c": 5.667}, "sites": [["Ba", "1a", 0, 0, 0], ["Co", "1d", "1/3", "2/3", 0.5], ["Ir", "1f", "2/3", "1/3", 0.5], ["O", "6l", 0.0044, 0.397, 0.6874]], "relaxed_in": "r²SCAN+U (U = 2.3 eV on Co)", "starting_structure": "a calculated one from the Alexandria database"}, "ground_state": {"method": "r²SCAN+U", "program": "dft", "energy_above_hull_meV_per_atom": 40}, "notes_on_the_results": {"notes": ["By their coarse meshes of k-points, the list's energies can be several meV off.", "Spins are opposed in all of the O–O pairs at 2.38 Å and in all at 2.67 Å.", "This is the lowest state found from ten collinear starts. The list's distances and energies, per magnetic atom, are from rougher runs with fewer k-points, on one structure close to the final one. The order that ends lowest has 2/3 of Co–Ir at 2.93 Å, 2/3 of Ir–Ir at 5.07 Å and all at 5.73 Å opposed. With the two compared states relaxed and with the full k-points, this state lies 6.0 meV per magnetic atom below parallel spins. The atoms that count as magnetic here are 2/3 of the O.", "In its magnetic order, a distortion strains the crystal by up to 0.6% and shifts atoms by up to 0.01 Å, which is averaged out in the structure that is given.", "Its bands and formation energy have no values with spin–orbit coupling, since the further runs for that didn't find the crystal's magnetic state again.", "The sizes of their spin moments in μB with the coupling, and in brackets without it, are: Ir 0.04 (0.69), O 0.02 (0.13).", "Where a spin is spread over several atoms, as here, the gap in r²SCAN+U was mostly from a tenth to nearly all of HSE06's in our tests."]}}